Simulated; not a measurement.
{"formula": "Ba2Pt4CuIn3", "space_group": "P-4m2", "property": "electric field gradients and quadrupole couplings", "method": {"name": "r²SCAN", "program": "dft", "known_error": "These runs use's own PAW data, which differ from the ground state's."}, "notes": ["The gradients are for atoms at rest. Vzz is the tensor's principal value of largest size. A coupling is the size of eQVzz/h, for the isotope's tabulated quadrupole moment Q (Stone, IAEA, INDC(NDS)-0833, 2021). A site's number counts its element's sites in the structure's order.", "Spin–orbit coupling is left out, which can move the gradients at and beside Pt and In. In our tests it moved some heavy elements' by next to nothing, and Bi's in Bi₂Se₃ by over half."], "caution": "Some of these results are doubtful; see the notes after them.", "structure": {"cell": {"a": 4.688, "c": 10.671}, "sites": [["Ba", "2g", 0, 0.5, 0.2505], ["Pt", "1a", 0, 0, 0], ["Pt", "1b", 0.5, 0.5, 0], ["Pt", "2g", 0, 0.5, 0.6237], ["Cu", "1c", 0.5, 0.5, 0.5], ["In", "1d", 0, 0, 0.5], ["In", "2g", 0, 0.5, 0.8763]], "relaxed_in": "r²SCAN", "starting_structure": "a calculated one from the Alexandria database"}, "values": {"sites": {"Ba": {"Vzz_1e21_V_per_m2": -0.86, "asymmetry": 0.5, "isotope": "137Ba", "quadrupole_coupling_size_MHz": 4.89, "highest_NQR_line_MHz": 2.54}, "Pt1": {"Vzz_1e21_V_per_m2": 15.1, "asymmetry": 0.0, "Vzz_axis": "along c"}, "Pt2": {"Vzz_1e21_V_per_m2": 18.7, "asymmetry": 0.0, "Vzz_axis": "along c"}, "Pt3": {"Vzz_1e21_V_per_m2": -11.8, "asymmetry": 0.34, "Vzz_axis": "along c (towards a neighbouring In)"}, "Cu": {"Vzz_1e21_V_per_m2": 0.6, "asymmetry": 0.0, "isotope": "63Cu", "quadrupole_coupling_size_MHz": 3.21, "highest_NQR_line_MHz": 1.6}, "In1": {"Vzz_1e21_V_per_m2": 3.51, "asymmetry": 0.0, "isotope": "115In", "quadrupole_coupling_size_MHz": 65.6, "highest_NQR_line_MHz": 10.9}, "In2": {"Vzz_1e21_V_per_m2": -6.47, "asymmetry": 0.16, "isotope": "115In", "quadrupole_coupling_size_MHz": 121, "highest_NQR_line_MHz": 20.1}}}, "ground_state": {"method": "r²SCAN", "program": "dft", "energy_above_hull_meV_per_atom": 69, "magnetic_order": "none"}, "notes_on_the_results": {"notes": ["By Löwdin's projections in the DFT code, Pt1's d orbitals hold 9.15 electrons, and dxy + dx²−y² − (dxz + dyz)/2 − dz² is −0.05, with z along the axis of Vzz; Pt2's d orbitals hold 9.16 electrons, and dxy + dx²−y² − (dxz + dyz)/2 − dz² is −0.06, with z along the axis of Vzz; Pt3's d orbitals hold 9.20 electrons, and dxy + dx²−y² − (dxz + dyz)/2 − dz² is +0.03, with z along the axis of Vzz. These counts move charge from anions to cations, so they compare only between sites with like neighbours, and to about 0.03 electron. A positive imbalance makes Vzz more positive, but uneven p orbitals, which aren't counted, often outweigh it.", "The gradient at Pt1, Pt2 and Pt3 is what is left of large parts that cancel.", "At Ba, Cu, In1 and In2, a coarser mesh of k-points may change the gradient by up to a quarter, or by 0.04 × 10²¹ V/m² where it is small.", "We haven't compared a gradient at Pt1, Pt2 and Pt3 with measurement, so the known error doesn't cover it."]}, "run_times": {"this_property": ["r²SCAN single point with electric field gradients (10 atoms, 1,620 k-points): 1.9 min on 4 vCPUs (Intel Xeon).", "r²SCAN single point with electric field gradients on a coarser k-mesh as a check (10 atoms, 784 k-points): 1.9 min on 4 vCPUs (Intel Xeon).", "r²SCAN single point (10 atoms, 384 k-points): 43 s on 4 vCPUs (AMD EPYC).", "Together these used 18 vCPU-minutes."]}}